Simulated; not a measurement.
{"step": "CH2* → CH* + H*", "covered_by": "Si*, 24 in the cell, or 15.7 a nm²", "face": "TaSi₂(10-12)", "about": "Part of a network of reactions for the thermal atomic layer deposition of TaSi2 on itself. The slab was cut from the crystal at rev-vdW-DF2's lattice (a = 4.800, c = 6.586 Å), and is 7.6 Å thick, with its lowest 52% of atoms held and Si outermost. In rev-vdW-DF2 it had the lowest surface energy of 24 endings of 6 low-index faces that aren't polar, each in its smallest cell, at chemical potentials midway between those of the film's equilibria with its two neighbouring solids. In rev-vdW-DF2's tests of this slab with Cl, CO and an adatom, a finer k-mesh than the energies' moved an energy of adsorption by up to 0.009 eV (0.6%), a wider cell (where the site was the same) by 0.01 eV (0.7%), and more held layers by 0.06 eV (3.8%), where the percentages are of those energies' mean size.", "method": "Plane-wave PAW DFT in our DFT code. rev-vdW-DF2 made the structures and vibrations, from starts that learned potentials proposed, and r²SCAN+rVV10, optB88-vdW and RPBE are single points on those structures. optB88-vdW is close kin to rev-vdW-DF2, so their agreement shows little. RPBE has no dispersion, so it binds large fragments too weakly, to the slab and to each other. A star marks what is adsorbed. Energies are electronic, with no zero-point energy unless they say so. PET-MAD ran with D3 dispersion. The slab is Ta27Si60, with its lowest 45 atoms held, in a cell of 1.53 nm² by 25 Å, with a dipole correction. Its k-mesh is 2×2 shifted for structures and 3×3 shifted for energies, which are extrapolated from a Gaussian smearing of 0.2 eV. Each energy had a search for lower electronic states. rev-vdW-DF2's also tested for a magnet, and the other methods have spin only where it found one. In a bond or a structure the slab's atoms are marked (s) and the layer's (l), and z is from the slab's highest atom under the layer alone. Atoms count as bonded within 1.22 times the sum of their covalent radii plus 0.1 Å, and hollows of different stacking aren't told apart. Wavenumbers are with the slab held still, so by the reduced mass the stretch of a bond to one of its atoms is too low, by up to about half where that atom is much the lighter. The layer is held still too, so the stretch of a heavy atom's bond to one of its light atoms can be several times too low. The layer serves as the surface. Its atoms stay near their places in the lowest arrangement found in which all touch the slab, and none of the slab's moves by over about 1.8 Å. Each energy is taken against that layer alone. Whatever the equation names is added to the whole layer. Whether such a layer would form, or last at a process's temperature, isn't tested here. Each reactant and product is at its lowest found, in a cell of its own with the whole layer.", "the_layer_alone_in_rev-vdW-DF2": {"copies_by_their_bonds": {"Si to 1 Si": 7, "Si to 1 Si and 1 Ta": 4, "Si to 2 Si and 1 Ta": 4, "Si to 3 Si and 1 Ta": 3, "no bond to the slab": 2, "Si to 1 Si and 2 Ta": 2, "Si to 3 Si and 2 Ta": 1, "Si to 2 Si and 2 Ta": 1}, "contacts_of_bonding_length_between_copies": {"Si–Si": 36}, "it_rebuilds_the_face": "It moves atoms of the slab by up to about 1.6 Å."}, "search": "The learned potential PET-MAD began 18 scans and 40 guesses with the bonds half made, and refined the lowest. DFT tried 1 of its lowest paths, and a lower one may exist. Moves between sites are taken to be faster than the step.", "known_errors": ["Against 15 barriers of small molecules on Ru, Rh, Ir and NiAl, derived from measurements (three are those of functionals that match molecular beams, one of them RPBE), the mean absolute error was 0.41 eV (46% of the mean size) in rev-vdW-DF2, 0.50 (55%) in r²SCAN+rVV10, 0.35 (39%) in optB88-vdW and 0.16 (18%) in RPBE. On average rev-vdW-DF2 put the 7 from the gas 0.56 eV (77%) too low, the 5 splittings on the surface 0.29 eV (31%) too low and the 3 recombinations 0.28 eV (22%) too high. In rev-vdW-DF2, 29 differences between them of over 0.2 eV (0.87 on average) were 58% off, and 86% had the right sign. So rev-vdW-DF2 missed our pass mark (0.2 eV and 25%, with differences under 50% off and 85% right in sign). RPBE met it. Trends between faces are barely tested. No measured case had a halogen, a precursor or a large ligand, or was on Mo or a silicide.", "That check is of clean faces. Among spectators only two values were checked, water's binding among O on Ru and CO's barrier to burning among O on Rh (with 0.44 of a layer, against the measured 0.5), and the mean absolute error was 0.18 eV (20% of the mean size) in rev-vdW-DF2, 0.33 (37%) in r²SCAN+rVV10, 0.18 (21%) in optB88-vdW and 0.27 (30%) in RPBE. These are too few for a pass.", "A lower arrangement may exist. A fragment that is no step's reactant has seldom had such a start.", "Of 161 random states and tops on covered faces, a search twice as long from another seed found one lower by over 0.1 eV for 29 (18%), by 1.12 eV at most, and only a higher one for 25. It found one for 1 of the 2 that had none.", "In 14 random cases with no spin in the narrower cells, VASP's r²SCAN+rVV10 gave the saddles' heights over their two ends within 0.008 eV of this program's on average (1.0% of their mean size), and 0.04 eV at worst."], "outcome": "On the lowest proposed path DFT couldn't converge this step's saddle, so the barrier is only an estimate, which may be too high or too low. The top is no stationary point: DFT relaxed it with its reacting coordinates held where PET-MAD's path was highest, and with springs on any other bond within the adsorbate that was about to part. ", "top_above_the_reactants_eV": {"clean": {"rev-vdW-DF2": 0.52, "r²SCAN+rVV10": 0.55, "optB88-vdW": 0.58, "RPBE": 0.54}}, "top_above_the_products_eV": {"clean": {"rev-vdW-DF2": 0.69, "r²SCAN+rVV10": 0.8, "optB88-vdW": 0.73, "RPBE": 0.68}}, "reaction_energy_eV": {"covered": {"rev-vdW-DF2": 0.27, "r²SCAN+rVV10": 0.24, "optB88-vdW": 0.27, "RPBE": 0.43, "range": "0.19 eV, 63% of their mean size (0.03 eV without RPBE)", "signs": "agree"}, "clean": {"rev-vdW-DF2": -0.17, "r²SCAN+rVV10": -0.25, "optB88-vdW": -0.14, "RPBE": -0.14}}, "in_rev-vdW-DF2": {"apart": {"CH2*": "C to 2 Si", "CH*": "C to 3 Si", "H*": "H to 1 Si"}, "at_the_top": {"bonds_to_the_slab_Å": {"C1–Si(l)": [1.84, 1.85], "H2–Si(l)": [1.59]}, "own_bonds_Å": {"C1–H3": 1.1}, "bader_charge_e": -1.95, "bader_charges_e": {"C1": -1.58, "H2": -0.42, "H3": 0.05}, "work_function_eV": {"the_layer_alone": 4.69, "with_it": 4.58}, "wavenumbers_cm-1": "670i 298 561 625 656 743 915 1491 2994"}}, "doubts": ["Some of these results are doubtful; see the notes after them."], "notes_on_the_results": {"doubts": ["CH2* on the clean face moves an atom of the slab by 0.92 Å, so it doesn't simply lie on the face as that was cut.", "CH* moves an atom of the slab or the layer by 1.3 Å, so it doesn't simply lie on the face as that was cut.", "In rev-vdW-DF2 1 of 4 starts of CH* didn't stay as they were. The lowest of those moved an atom of the surface by 1.7 Å, 0.30 eV above the given state.", "The top moves distant atoms of the slab or the layer by up to 0.62 Å, so its energy may include a change of the face itself.", "The layer itself may not last. In rev-vdW-DF2 a structure of it in which a copy rose out of contact with the slab lay 0.34 eV lower, and was set aside."]}, "run_times": ["a search for a fragment's layers with the learned potential PET-MAD (120 atoms): 3,167 s on 16 vCPUs (AMD EPYC).", "anneals by molecular dynamics, and relaxations with a learned potential, and not DFT (111 atoms): 125 s on one shared H100.", "relaxations with a learned potential, and not DFT (111 atoms): 2 s on one shared H100.", "rev-vdW-DF2 relaxation of a slab in our DFT code, 5 runs (111 atoms): 98 to 150 s each on 16 vCPUs (AMD EPYC).", "rev-vdW-DF2 single point on a slab in our DFT code, with a search for lower electronic states, 4 runs (111 to 114 atoms): 102 to 619 s each on 16 vCPUs (AMD EPYC, Intel Xeon).", "a search for a fragment's poses with the learned potential PET-MAD (114 atoms): 178 s on 16 vCPUs (Intel Xeon).", "a search for a step's saddles with the learned potential PET-MAD (114 atoms): 970 s on 16 vCPUs (Intel Xeon).", "rev-vdW-DF2 search for a saddle and its ends in our DFT code, with the learned potential PET-MAD choosing the steps (114 atoms): 9,213 s on 16 vCPUs (Intel Xeon).", "r²SCAN+rVV10 single point on a slab in our DFT code, with a search for lower electronic states, 2 runs (111 to 114 atoms): 198 to 419 s each on 16 vCPUs (AMD EPYC, Intel Xeon).", "optB88-vdW single point on a slab in our DFT code, with a search for lower electronic states, 2 runs (111 to 114 atoms): 71 to 78 s each on 16 vCPUs (AMD EPYC).", "RPBE single point on a slab in our DFT code, with a search for lower electronic states, 2 runs (111 to 114 atoms): 93 s each on 16 vCPUs (Intel Xeon).", "rev-vdW-DF2 force constants of an adsorbate by finite differences in our DFT code (114 atoms): 551 s on 16 vCPUs (Intel Xeon)."]}